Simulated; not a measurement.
{"formula": "BeH2", "space_group": "Ibam", "property": "the elastic constants, and the bulk, shear and Young's moduli", "method": {"name": "small strains, starting from the crystal as relaxed in BEEF-vdW", "program": "VASP 6.6.1", "run_in": "BEEF-vdW", "as_run": ["VASP strained the relaxed crystal, in BEEF-vdW."], "by_quantity": ["bulk modulus: BEEF-vdW, Hill's mean"], "in_general": "The cell is strained slightly along each independent direction, its atoms are relaxed, and the elastic constants are read from the stresses, in the ground state's own method and magnetic order. The moduli are Hill's means for a dense polycrystal at 0 K. They say how a perfect crystal gives at first, and nothing of when it yields or breaks. Our DFT code, VASP or ABINIT gives the forces and stresses, and our own scripts fit the constants to them. Outside our DFT code they also relax the atoms, and they correct VASP's stress for its cutoff."}, "notes": ["VASP strained the relaxed crystal, in BEEF-vdW."], "values": {"bulk_modulus_in_GPa": 22, "shear_modulus_in_GPa": 21, "Young's_modulus_in_GPa": 48}, "structure": {"cell": {"a": 4.285, "b": 9.219, "c": 7.755}, "sites": [["Be", "4a", 0, 0, 0.25], ["Be", "8j", 0.1262, 0.1674, 0], ["H", "8j", 0.2007, 0.8001, 0], ["H", "16k", 0.2115, 0.0868, 0.1506]], "relaxed_in": "BEEF-vdW", "starting_structure": "a measured one from the Crystallography Open Database"}, "notes_on_the_results": {"notes": ["Elastic constants in GPa (atoms relaxed under strains of about 1%, x along a and y in the plane of a and b): C₁₁ = 41.6, C₁₂ = 0.3, C₁₃ = 0.7, C₂₂ = 59.9, C₂₃ = 12.3, C₃₃ = 86.5, C₄₄ = 35.5, C₅₅ = 10.9, C₆₆ = 14.0.", "A polycrystal, by Hill's mean: bulk modulus 22.4 GPa, shear modulus 21.3 GPa, Young's modulus 48.5 GPa, Poisson's ratio 0.14."]}, "run_times": {"this_calculation": ["The learned potential PET-OMat, finite-difference Hessian to precondition DFT's relaxation, 7 runs (18 atoms): 8 to 14 s each on 4 vCPUs, summing to 75 s.", "VASP, BEEF-vdW relaxation in a fixed cell for the elastic constants, 7 runs (18 atoms, 144 k-points): from 66 s (3 steps) to 4.0 min (9 steps) on 32 vCPUs, summing to 17 min.", "Together these used 8.9 vCPU-hours."]}}